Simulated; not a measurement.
{"formula": "Bi2ZnPdO6", "space_group": "R3", "property": "Raman spectrum", "method": {"name": "harmonic modes at Γ, from force constants, Born charges and Raman tensors by perturbation theory in r²SCAN, with Placzek's formula for a powder's areas at 532 nm and 300 K, off resonance", "program": "The DFT code, with our own scripts for the modes, their symmetries and their areas", "known_error": "In our tests on 40 insulators, half of 110 measured Raman lines were met within 1.4%, and nine in ten within 7%; the line of largest area was the one that is measured strongest in 8 of 10 crystals (whose spectra we took from memory), and no efficiency was set against a measured one."}, "notes": ["Strongest means of largest area. Widths aren't calculated, and a narrow line may stand taller.", "Only a few kinds of bond are examined in naming a mode's motion, so it may also stretch others.", "Polar modes are given at their transverse frequencies, with only the Raman area that is scattered within about 15 cm⁻¹ of those. Their longitudinal and oblique waves scatter at other frequencies, and are left out of the lines, the total and the shares.", "The vibrations are calculated without spin–orbit coupling, which can shift them with such heavy atoms.", "Stability away from Γ wasn't calculated.", "The remaining notes are on the crystal's structure and ground state.", "The gap of an oxide of Zn, Cd, In or tetravalent Sn in r²SCAN is often half the real one."], "caution": "Some of these results are doubtful; see the notes after them.", "structure": {"cell": {"a": 5.636, "c": 13.799}, "sites": [["Bi", "3a", 0, 0, 0], ["Bi", "3a", 0, 0, 0.4944], ["Zn", "3a", 0, 0, 0.226], ["Pd", "3a", 0, 0, 0.7133], ["O", "9b", 0.0989, 0.3493, 0.7865], ["O", "9b", 0.103, 0.7406, 0.2877]], "relaxed_in": "r²SCAN", "starting_structure": "a calculated one from the Alexandria database"}, "values": {"lines_allowed_by_symmetry": 18, "strongest_line_cm-1": 612, "strongest_line_percent_of_area": 39, "strongest_line_efficiency_1e-9_per_cm_per_sr": 9800, "total_efficiency_1e-9_per_cm_per_sr": 25000, "lines": [{"frequency_cm-1": 81, "symmetry": "E", "area_percent_of_strongest": 26, "kinetic_energy_and_motion": "Bi 81%"}, {"frequency_cm-1": 108, "symmetry": "A", "area_percent_of_strongest": 6, "kinetic_energy_and_motion": "Bi 86%"}, {"frequency_cm-1": 134, "symmetry": "E", "area_percent_of_strongest": 4, "kinetic_energy_and_motion": "Bi 51%, Zn 18%, Pd 16%"}, {"frequency_cm-1": 147, "symmetry": "A", "area_percent_of_strongest": 8, "kinetic_energy_and_motion": "Bi 35%, Zn 28%, Pd 19%"}, {"frequency_cm-1": 191, "symmetry": "A", "area_percent_of_strongest": 10, "kinetic_energy_and_motion": "Zn 54%, O 19%"}, {"frequency_cm-1": 201, "symmetry": "E", "area_percent_of_strongest": 4, "kinetic_energy_and_motion": "Zn 67%, O 18%"}, {"frequency_cm-1": 247, "symmetry": "E", "area_percent_of_strongest": 3, "kinetic_energy_and_motion": "O 91%"}, {"frequency_cm-1": 256, "symmetry": "A", "area_percent_of_strongest": 8, "kinetic_energy_and_motion": "O 90%"}, {"frequency_cm-1": 308, "symmetry": "E", "area_percent_of_strongest": 21, "kinetic_energy_and_motion": "O 93%"}, {"frequency_cm-1": 310, "symmetry": "A", "area_percent_of_strongest": 6, "kinetic_energy_and_motion": "O 99%"}, {"frequency_cm-1": 362, "symmetry": "E", "area_percent_of_strongest": 5, "kinetic_energy_and_motion": "O 81%, Pd 18%"}, {"frequency_cm-1": 373, "symmetry": "A", "area_percent_of_strongest": 1, "kinetic_energy_and_motion": "O 76%, Pd 23%"}, {"frequency_cm-1": 375, "symmetry": "E", "area_percent_of_strongest": 3, "kinetic_energy_and_motion": "O 93%"}, {"frequency_cm-1": 444, "symmetry": "A", "area_percent_of_strongest": 1, "kinetic_energy_and_motion": "O 99%"}, {"frequency_cm-1": 494, "symmetry": "E", "area_percent_of_strongest": 26, "kinetic_energy_and_motion": "O 93%; stretches Pd–O"}, {"frequency_cm-1": 531, "symmetry": "A", "area_percent_of_strongest": 2, "kinetic_energy_and_motion": "O 84%, Pd 16%; stretches Pd–O"}, {"frequency_cm-1": 567, "symmetry": "E", "area_percent_of_strongest": 19, "kinetic_energy_and_motion": "O 92%; stretches Pd–O and Zn–O"}, {"frequency_cm-1": 612, "symmetry": "A", "area_percent_of_strongest": 100, "kinetic_energy_and_motion": "O 99%; stretches Pd–O and Zn–O"}], "optical_modes_by_where_symmetry_allows_them": {"Raman and infrared": "9A + 9E"}, "mean_electronic_permittivity": 8.45}, "ground_state": {"method": "r²SCAN", "program": "dft", "energy_above_hull_meV_per_atom": 40, "magnetic_order": "none"}, "notes_on_the_results": {"notes": ["In the vibration at 612 cm⁻¹, with the largest move of an atom taken as 0.1 Å, the first-order changes of length include +0.05 to +0.10 Å for Pd–O (2.01 to 2.03 Å long, and changing most at 2.01), −0.10 to −0.05 Å for Zn–O (2.01 to 2.17 Å long, and changing most at 2.01) and −0.01 to +0.02 Å for Bi–O (2.31 to 2.46 Å long, and changing most at 2.34).", "For the three strongest lines, the sites with at least 15% of the kinetic energy are: O2 (75%) and O1 (24%) in the A line at 612 cm⁻¹; O1 (90%) in the E line at 494 cm⁻¹; Bi2 (53%) and Bi1 (28%) in the E line at 81 cm⁻¹. An element's sites are numbered in the structure's order.", "With a least direct gap of only 0.98 eV in r²SCAN, the Raman strengths are rough, and in our test a gap of 1.2 eV gave ZnO the wrong strongest line. They grow fast as a gap narrows, so any error in the gap shows in them, and a laser of 2.33 eV that is near the real gap, or above it, gives other strengths, by resonance."]}, "run_times": {"this_property": ["r²SCAN DFPT Γ-point phonons, permittivity and Born charges with their ground state (10 atoms, 6×6×6 k-mesh, further k-points of its own for the field's response): 62 s on 16 vCPUs (Intel Xeon).", "r²SCAN DFPT Raman tensors and χ⁽²⁾ with their ground state (10 atoms, 4×4×4 k-mesh, 7×7×7 k-mesh for the density and further k-points of its own for the field's response): 3.9 min on 16 vCPUs (Intel Xeon).", "Together these used 79 vCPU-minutes."]}}